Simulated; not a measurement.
{"formula": "LaMg2Bi3", "space_group": "Pmc2_1", "property": "Bader charges", "method": {"name": "r²SCAN+rVV10, with Bader's analysis of the density", "program": "our DFT code", "known_error": "In our tests on over 100 crystals, our DFT code's and VASP's mean charges of an element differed by 0.01 e in the median, and by about 0.3 e at most, in perchlorates, where our DFT code's match a calculation with all the electrons."}, "notes": ["Sites are numbered by element in the order of the structure's list, and are given only where an element's atoms differ by 0.05 e or more.", "A Bader charge is not an oxidation state: in a salt it's usually smaller, and in an alloy it also counts how the atoms share the space.", "Our own script averages the atoms' charges, and gives any maximum of the density on a bond between two like atoms of a non-metal or metalloid to those atoms.", "Electrons between the atoms, as in an electride, count as an atom's unless the density has a maximum there.", "The values leave out spin–orbit coupling."], "structure": {"cell": {"a": 4.5, "b": 11.899, "c": 6.737}, "sites": [["La", "2a", 0, 0.125, 0], ["Mg", "2a", 0, 0.2474, 0.4764], ["Mg", "2b", 0.5, 0.4682, 0.4452], ["Bi", "2a", 0, 0.3979, 0.149], ["Bi", "2b", 0.5, 0.0788, 0.3771], ["Bi", "2b", 0.5, 0.2684, 0.7442]], "relaxed_in": "r²SCAN+rVV10", "starting_structure": "a calculated one from the Alexandria database"}, "values": {"mean_charges_e": {"La": 1.45, "Mg": 1.5, "Bi": -1.49}, "charges_of_unlike_sites_e": {"Bi1": -1.79, "Bi2": -1.26, "Bi3": -1.41}, "mean_basin_volumes_Å3": {"La": 25.5, "Mg": 8.0, "Bi": 46.3}}, "ground_state": {"method": "r²SCAN+rVV10", "program": "our DFT code", "energy_above_hull_meV_per_atom": 99, "magnetic_order": "none"}, "run_times": {"this_property": ["Our DFT code, r²SCAN+rVV10 single point with Bader charges (12 atoms, 240 k-points): 24 s on 16 vCPUs (AMD EPYC)."]}}